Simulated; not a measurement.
{"formula": "Sc4Os7Ge6", "space_group": "Im-3m", "property": "plasma frequency and Fermi velocity", "method": {"name": "r²SCAN", "program": "The DFT code and BoltzTraP2 26.3.1", "known_error": "In our tests on 28 metals, its plasma frequencies missed the measured ones by 13% in the median and were mostly too high, most of all in the magnets Fe and FeSn, at 1.7 and 2.6 times the measured."}, "notes": ["BoltzTraP2 interpolated the bands from 220 irreducible k-points. The sums over the Fermi surface are at 300 K, without spin–orbit coupling. The plasma frequency is Drude's, unscreened. All electrons are taken to have one mean free path λ, which isn't calculated. Correlations that make electrons heavier are left out.", "These are the figures of the magnetic order that is given, and can change much with that order."], "caution": "The crystal's structure or ground state is in some doubt; see the notes after the results.", "structure": {"cell": {"a": 8.132}, "sites": [["Sc", "8c", 0.25, 0.25, 0.25], ["Os", "2a", 0, 0, 0], ["Os", "12d", 0.25, 0, 0.5], ["Ge", "12e", 0.3063, 0, 0]], "relaxed_in": "r²SCAN", "starting_structure": "a calculated one from the Materials Project"}, "values": {"plasma_frequency_eV": 2.35, "rms_fermi_velocity_1e5_m_per_s": 1.92, "resistivity_times_mean_free_path_1e-16_ohm_m2": 19.0, "spin_polarisation_of_current_percent": -12}, "ground_state": {"method": "r²SCAN", "program": "dft", "energy_above_hull_meV_per_atom": 29, "magnetic_order": "ferromagnetic", "kind_of_order_is_decided_in_this_method": false}, "notes_on_the_results": {"notes": ["The mean plasma frequency is 1.56 eV for the majority spin and 1.76 eV for the minority spin, which add in squares. In these sums the two spins have 0.37 and 0.54 states per eV and atom, with root-mean-square velocities of 1.99 and 1.87 × 10⁵ m/s. With one relaxation time, the current's spin polarisation is 12%, in favour of the minority spin.", "The remaining notes are on the crystal's structure and ground state.", "The magnetic order is undecided, since the lowest states are too close to rank with confidence. DFT often gives a metal weak moments that the real one lacks, so this one's may not be real.", "The moments vanish in a run with spin–orbit coupling, so the magnetic order that is given may exist only without it."]}, "run_times": {"this_property": ["r²SCAN single point with band energies, 7 runs (17 atoms, 7×7×7 k-mesh, spin-polarised): from 15 s (bands at 20 k-points) to 94 s (bands at 320 k-points) on 16 vCPUs (AMD EPYC), summing to 5.8 min.", "BoltzTraP2, band interpolation and Boltzmann transport, 4 runs (17 atoms): from 5 s (19 bands, 84 irreducible k-points) to 7 s (19 bands, 220 irreducible k-points) on 4 vCPUs, summing to 26 s.", "Together these used 94 vCPU-minutes."]}}